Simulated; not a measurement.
{"formula": "SrLaAuTe2Se", "space_group": "Cmcm", "property": "Seebeck coefficient against doping and temperature", "of": {"carriers": "electrons"}, "method": {"name": "Boltzmann equation at a constant relaxation time, on HSE06's bands with spin–orbit coupling, as our own script fitted them to its levels and r²SCAN's", "program": "The DFT code and BoltzTraP2 26.3.1", "known_error": "In our only tests with gaps over 1 eV in r²SCAN, on three oxides and TiCoSb, whose gaps reach 2.2 eV, it fell short of all 14 measured coefficients, typically by a third."}, "notes": ["BoltzTraP2 interpolated the bands from 154 k-points that symmetry leaves distinct, and misses further points near the edges by about 2 meV.", "Each mass is that of one parabolic band with as many electrons and the same conductivity or Seebeck coefficient.", "The values without an axis are for grains of all orientations side by side.", "While one sign of carrier conducts, the coefficient depends on how the relaxation time changes with energy, and not on its length. The second set of values has scattering in proportion to the density of states, which in doped crystals missed measurements by more, nearly always falling short, and sometimes had the wrong sign.", "The highest power factor is sought among the dopings of 10¹⁷ to 10²¹ per cm³ that give the coefficient the carriers' own sign, and leave the Fermi level within 0.5 eV of the gap.", "Doping only moves the Fermi level in the static crystal's bands, which is crude at 10²¹ per cm³. Phonon drag and polarons are left out, and whether the crystal can be so doped or so heated isn't calculated.", "The remaining notes are on the crystal's structure and ground state.", "Without spin–orbit coupling, a narrow gap in r²SCAN+rVV10 of a compound of Sb, Te, Hg or Tl can be too wide as well as too narrow.", "With spin–orbit coupling a gap in r²SCAN+rVV10 is usually too narrow, so it needn't be nearer the real one than the gap without."], "caution": "Some of these results are doubtful; see the notes after them.", "values": {"net_doping_per_cm3": [1e+18, 1e+19, 1e+20, 1e+21], "seebeck_coefficient_microvolt_per_K": {"300 K": [-486, -290, -105, -36], "600 K": [-565, -367, -178, -68], "900 K": [-622, -424, -234, -92]}, "seebeck_coefficient_with_scattering_by_density_of_states_microvolt_per_K": {"300 K": [-416, -235, -74, -32], "600 K": [-509, -312, -123, -46], "900 K": [-559, -362, -170, -60]}, "seebeck_coefficient_by_axis_microvolt_per_K": {"a": {"300 K": [-492, -296, -111, -41], "600 K": [-575, -377, -188, -75], "900 K": [-634, -437, -246, -100]}, "b": {"300 K": [-474, -280, -95, -26], "600 K": [-550, -352, -162, -52], "900 K": [-603, -406, -216, -73]}, "c": {"300 K": [-481, -286, -101, -27], "600 K": [-553, -355, -163, -52], "900 K": [-602, -404, -212, -76]}}, "conductivity_over_relaxation_time_1e18_per_ohm_m_s": {"300 K": [0.057, 0.57, 5.7, 33], "600 K": [0.052, 0.52, 4.9, 33], "900 K": [0.046, 0.45, 4.3, 33]}, "conductivity_over_relaxation_time_by_axis_1e18_per_ohm_m_s": {"a": {"300 K": [0.092, 0.92, 9.7, 66], "600 K": [0.089, 0.89, 8.7, 68], "900 K": [0.082, 0.82, 8.0, 69]}, "b": {"300 K": [0.035, 0.35, 3.3, 15], "600 K": [0.029, 0.29, 2.6, 14], "900 K": [0.024, 0.23, 2.1, 14]}, "c": {"300 K": [0.044, 0.44, 4.3, 17], "600 K": [0.038, 0.38, 3.5, 17], "900 K": [0.031, 0.31, 2.8, 17]}}, "undoped_seebeck_coefficient_microvolt_per_K": {"900 K": -102}, "undoped_seebeck_coefficient_with_scattering_by_density_of_states_microvolt_per_K": {"900 K": 43}, "undoped_seebeck_coefficient_by_axis_microvolt_per_K": {"a": {"900 K": -234}, "b": {"900 K": 276}, "c": {"900 K": -237}}, "undoped_conductivity_over_relaxation_time_1e18_per_ohm_m_s": {"900 K": 0.0014}, "undoped_conductivity_over_relaxation_time_by_axis_1e18_per_ohm_m_s": {"a": {"900 K": 0.0022}, "b": {"900 K": 0.0011}, "c": {"900 K": 0.00083}}, "undoped_carriers_of_each_sign_per_cm3": {"900 K": 1.6e+16}, "fermi_level_above_the_conduction_band_bottom_eV": {"300 K": [-0.07, -0.01, 0.08, 0.32], "600 K": [-0.21, -0.09, 0.05, 0.32], "900 K": [-0.37, -0.19, 0.0, 0.31]}, "conductivity_mass_in_electron_masses": {"300 K": [0.49, 0.49, 0.49, 0.85], "600 K": [0.54, 0.54, 0.57, 0.85], "900 K": [0.62, 0.62, 0.65, 0.85]}, "seebeck_mass_in_electron_masses": {"300 K": [0.94, 0.94, 0.83, 1.2], "600 K": [0.87, 0.87, 0.85, 1.2], "900 K": [0.9, 0.9, 0.92, 1.1]}, "highest_power_factor_over_relaxation_time_1e10_W_per_m_K2_s": {"300 K": 7.3, "600 K": 16, "900 K": 30}, "doping_at_that_power_factor_per_cm3": {"300 K": 5e+19, "600 K": 1e+20, "900 K": 6e+20}, "seebeck_coefficient_at_that_power_factor_microvolt_per_K": {"300 K": -156, "600 K": -156, "900 K": -119}, "gap_of_these_bands_eV": 1.34}, "structure": {"cell": {"a": 4.422, "b": 14.616, "c": 11.108}, "sites": [["Sr", "4c", 0, 0.2649, 0.25], ["La", "4a", 0, 0, 0], ["Au", "4c", 0, 0.5269, 0.25], ["Te", "8f", 0, 0.3476, 0.5652], ["Se", "4c", 0, 0.9178, 0.25]], "relaxed_in": "r²SCAN+rVV10", "starting_structure": "a calculated one from the Open Quantum Materials Database"}, "ground_state": {"method": "r²SCAN+rVV10", "program": "dft", "energy_above_hull_meV_per_atom": 73, "magnetic_order": "none"}, "notes_on_the_results": {"notes": ["The bands are r²SCAN's, corrected by a fit to HSE06's own levels at 60 k-points. Near the edges the fit misses a point that is left out of it by about 24 meV, on average.", "The bands have a gap of 1.34 eV, against a gap of 1.07 eV in r²SCAN with spin–orbit coupling. HSE06 places f bands only roughly, so these results would be unreliable if the narrow f bands of La lay near a band edge, which this calculation doesn't tell.", "Within 0.3 eV of their bottom, the conduction bands have minima at Γ (one valley), at the zone-boundary point k = (0, 1, 0) (one valley, 0.01 eV higher) and at the zone-boundary point k = (0, 1, 0.5) (one valley, 0.21 eV higher). Here k is in the reciprocal axes of the conventional cell. Near the conduction band's bottom the fit misses one of HSE06's own levels by 83 meV, so a valley there may be only the fit's, and the electrons' masses and coefficients may be well off. Valleys with a barrier of under 15 meV between them count as one.", "The undoped values hang on the gap, and the coefficient above all on the assumption that electrons and holes have the same relaxation time. At 900 K the two sets disagree even in its sign, so the bands alone don't settle it. At 900 K they hold only for a perfect crystal, since a real one's defects can outnumber so few carriers. At 300 and 600 K the gap is too wide for the sums to give them."]}, "run_times": {"this_property": ["r²SCAN single point, 2 runs (12 atoms): 17 s (24 k-points) and 30 s (120 k-points) on 4 vCPUs (AMD EPYC).", "r²SCAN single point with band energies (12 atoms, 24 k-points, bands at 52 k-points): 10 s on 16 vCPUs (AMD EPYC).", "r²SCAN single point with band energies (12 atoms, 24 k-points, bands at 4 k-points): 16 s on 4 vCPUs (AMD EPYC).", "r²SCAN+SOC single point with band energies, 6 runs (12 atoms, 24 k-points): from 20 s (bands at 39 k-points) to 52 s (bands at 66 k-points) on 16 vCPUs, summing to 3.4 min.", "Gaussian-process model of a hybrid's correction to the bands, 5 runs: 1 to 2 s each on 4 vCPUs (AMD EPYC), summing to 7 s.", "HSE06+SOC single point with band energies, 5 runs (12 atoms, 12 k-points, light settings): from 1.8 min (bands at 9 k-points) to 3.6 min (bands at 12 k-points) on 32 vCPUs (Intel Xeon), summing to 13 min.", "BoltzTraP2, band interpolation and Boltzmann transport (12 atoms, 9 bands, 154 irreducible k-points): 3 s on 4 vCPUs (AMD EPYC).", "BoltzTraP2, band interpolation and search for valleys (12 atoms, 9 bands, 154 irreducible k-points): 3 s on 4 vCPUs (AMD EPYC).", "Together these used 8.2 vCPU-hours."]}}